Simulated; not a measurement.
{"formula": "Bi6GeSe10", "space_group": "R-3m", "property": "refractive index and optical absorption", "method": {"name": "r²SCAN+rVV10 by independent particles, moved to HSE06's gap, without excitons, local fields, phonons or spin–orbit coupling", "program": "dft", "known_error": "In our test on PbTe, whose gap spin–orbit coupling nearly closes, this method falsely made it a solar cell of 28% efficiency."}, "notes": ["Local fields would lower the index and the absorption most for light polarised perpendicular to its layers. In our tests on four layered semiconductors, that index less the one within the layers was 0.2 to 0.6 too high, so a large birefringence may be half the real one, and a small one many times too small or of the wrong sign. If p, d or f levels of Bi form a band edge, spin–orbit coupling mixes them, which can brighten a weak or forbidden transition, though not one that parity forbids.", "The onsets share the error of HSE06's gap. In our tests on 56 compounds of Tl, Pb or Bi, HSE06 without spin–orbit coupling missed the measured gap by 0.5 eV on average, and was usually too wide.", "Coordinates of k are in the reciprocal axes of the conventional cell.", "The remaining notes are on the crystal's structure and ground state.", "The ground state's band edges weren't searched for again with spin–orbit coupling, so its gap with that may be too wide. The ground state's two gaps alone don't show whether spin–orbit coupling has inverted the bands.", "Without spin–orbit coupling, the gap in r²SCAN+rVV10 of a compound of Pb, Bi or Po can be far wider than the real one, as it is in PbTe and Bi₂Te₃.", "With spin–orbit coupling a gap in r²SCAN+rVV10 is usually too narrow, unless the bands are inverted, so it needn't be nearer the real one than the gap without."], "caution": "Some of these results are doubtful; see the notes after them.", "structure": {"cell": {"a": 4.123, "c": 97.744}, "sites": [["Ge", "3a", 0, 0, 0], ["Bi", "6c", 0, 0, 0.2367], ["Bi", "6c", 0, 0, 0.2974], ["Bi", "6c", 0, 0, 0.4697], ["Se", "6c", 0, 0, 0.0519], ["Se", "6c", 0, 0, 0.1165], ["Se", "6c", 0, 0, 0.181], ["Se", "6c", 0, 0, 0.3492], ["Se", "6c", 0, 0, 0.4139]], "relaxed_in": "r²SCAN+rVV10", "starting_structure": "a guess, made by putting other elements into a known structure and scaling its cell"}, "values": {"refractive_index_at_long_wavelengths": 4.22, "electronic_permittivity": 17.8, "refractive_index_at_589_nm": 5.82, "refractive_index_at_589_nm_by_polarisation": {"across c": 6.15, "along c": 5.1}, "birefringence_at_long_wavelengths": 0.198, "birefringence_at_589_nm": 1.047, "abbe_number": null, "onset_of_direct_absorption_at_1_per_μm_eV": 1.29, "onset_above_band_gap_eV": 0.45, "onset_of_direct_absorption_at_10_per_μm_eV": 1.74, "direct_absorption_at_589_nm_per_μm": 29, "efficiency_of_an_ideal_solar_cell_0.5_μm_thick_by_direct_absorption_percent": 20.6}, "ground_state": {"method": "r²SCAN+rVV10", "program": "dft", "energy_above_hull_meV_per_atom": 12, "magnetic_order": "none"}, "notes_on_the_results": {"notes": ["Spin–orbit coupling takes much of HSE06's gap, so this spectrum, which lacks it, may be far from the real one.", "Every transition is moved up by 0.20 eV, which makes the least direct gap 0.84 eV, as in HSE06. That is also its band gap.", "The transition across r²SCAN+rVV10's least direct gap, at the zone-boundary point k = (0, 0, 1.5), is weak: its Kane energy 2|p|²/m is 0.46 eV, as a mean over polarisations (0.00 across c and 1.4 along c). The first transition at that point whose mean Kane energy is 1 eV or more lies 0.93 eV higher.", "Direct absorption that is under 1 per μm, but can still matter in a thick piece, begins at the least direct gap of 0.84 eV.", "The polarisations' onsets lie close together: their spread, from where one reaches 1 per μm to where all do, is 0.06 eV.", "Up to 8 eV, the mean ε₂, smoothed, has a peak of 42 at 2.9 eV.", "Light of 589 nm lies above the direct gap, so the index there is the real part of a complex one, which we haven't tested and which can change fast with the wavelength. The mean index rises by 0.4277 from 656 to 486 nm, for an Abbe number of 11.2, which doesn't count, since the crystal absorbs at or near those wavelengths.", "Sunlight (AM1.5G) offers 52.5 mA/cm² above the band gap of 0.84 eV, of which a film 500 nm thick on a mirror, with no reflection at its front, absorbs 40.7. With only the radiative loss of a perfect absorber with that gap, a film's efficiency would be 20.6%.", "Spin–orbit coupling, which is left out, narrows the least direct gap by 0.66 eV, and may move the onsets by as much. A solar cell's efficiency could be far from this one.", "Spin–orbit coupling may invert these bands, which would make this spectrum's edge false."]}, "run_times": {"this_property": ["HSE06 single point with band energies (17 atoms, 49 k-points, bands at 6 k-points): 88 s on 16 vCPUs (AMD EPYC).", "r²SCAN+rVV10 single point with independent-particle optics, 2 runs (17 atoms, 100 k-points): 32 s (1 k-point for the optics, 27 empty bands) and 4.1 min (85 empty bands) on 16 vCPUs (AMD EPYC).", "Together these used 98 vCPU-minutes."]}}